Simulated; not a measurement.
{"material": "amorphous Nb₂O₅ on Si", "family": "amorphous insulators on silicon, germanium and other cubic channels", "design": {"channel": "Si", "host": "Nb", "guest": null, "share": 0.3, "nitrogen": 0}, "what": "one periodic stack of amorphous Nb₂O₅ and Si(001), with two interfaces", "formula": "Nb32O96Si88", "method": "A stack is periodic, with two abrupt interfaces on Si(001), and has no native oxide, interlayer, hydrogen or fixed charge. The insulator has just enough extra anions to take the electrons of the faces' cut bonds. The insulator was melted and quenched between the faces by the learned potential PET-MAD, with every mass set to 25 u, under restraints that keep the channel whole, its back bonds free of anions, the anions apart and the film unpolarised. Then r²SCAN relaxed it for up to about eight steps at one k-point, with the channel's inner planes held, and lined up the two sides by the potentials at their atoms. The insulator's edges are medians over 6 cells of the glass alone, which PET-MAD quenched and r²SCAN relaxed. They are from PBE0 with 1/ε∞ of exact exchange, in one snapshot of PET-MAD's zero-point and 300 K vibrations. The channel's edges are HSE06's at r²SCAN's lattice, with the valence edge raised as spin–orbit coupling raises r²SCAN's. The code is our DFT code, but for the channel's lattice and spin–orbit shift and the glass's ε∞, which are VASP's.", "check_against_measurements": {"summary": "This method failed its check, against internal photoemission from one group on 12 channels and photoemission from seven groups on silicon. Between channels, a change in the insulator's conduction edge over the channel's valence edge was 0.68 eV off (root mean square), where 0.5 was allowed and predicting no change gives 0.70. A change of insulator was 0.69 eV off for electrons, against 0.64, and 0.87 for holes, against 0.92. Without silica, both were about twice as far off as predicting no change. Against internal photoemission, the conduction edges of insulators other than silica lay 0.5 eV too low on silicon, on average, and 0.5 eV too high on germanium. Barriers for holes were 0.7 eV too high on average, and Al₂O₃'s and HfO₂'s on silicon 0.9 to 2.3 eV too high. Nine of the alloy channels weren't compared, SiGe among them. The channel's gap, which the barrier for electrons subtracts, is unchecked, as are the density, the permittivity and the bonds.", "properties": {}}, "caveats": ["The potential feels no long-range field, and it sets where the ions near the interface end up, and so the interface's dipole. Melting eight pairs again in r²SCAN moved their mean barriers by up to 0.7 eV, and the standard errors leave that out.", "A stack has a gap if r²SCAN gives it over 0.3 eV at its one k-point. The others are averaged in, and the mean is unsound if they are the majority.", "By our own rule, a cell is partly crystallised if its cations' strongest Bragg peak is over half a perfect crystal's. Glassy ones have 0.15 to 0.4 of it, and some lie between.", "The hybrid's gaps of these glasses can miss those of real films by about 2 eV either way. Silica's is 9.9 eV against a measured 8.9 (Afanas'ev and Stesmans, 2000)."], "this_stack": {"electron_barrier_ev": null, "hole_barrier_ev": null, "r2scan_gap_at_one_k_point_ev": 0.037}, "mean_of_all_stacks": {"electron_barrier_ev": null, "hole_barrier_ev": null, "percent_with_a_gap": 20.0}, "partly_crystallised": false, "strongest_bragg_peak_of_the_cations": 0.294, "mean_atom_of_the_channel_faces": {"bonds_to_insulator_anions": 2.125, "bonds_to_insulator_cations": 0.0, "bonds_along_the_face": 0.0, "share_with_under_four_bonds": 0.0}, "largest_force_left_ev_angstrom": 0.137, "quench_ps": 13.8, "structure_from_learned_potential": {"lattice_angstrom": [[10.88, 0.0, 0.0], [0.0, 10.88, 0.0], [0.0, 0.0, 38.134]], "sites_fractional": [["Si", 0.015, 0.9918, 0.359], ["Si", 0.2974, 0.299, 0.3607], ["Si", 0.0243, 0.5084, 0.3675], ["Si", 0.2152, 0.7286, 0.3569], ["Si", 0.5213, 0.0275, 0.3578], ["Si", 0.7246, 0.235, 0.3577], ["Si", 0.498, 0.4988, 0.3481], ["Si", 0.6981, 0.7012, 0.3584], ["Si", 0.1331, 0.3835, 0.3243], ["Si", 0.3762, 0.1345, 0.3235], ["Si", 0.1236, 0.8727, 0.3189], ["Si", 0.3625, 0.6278, 0.3196], ["Si", 0.6274, 0.369, 0.3174], ["Si", 0.8771, 0.1214, 0.3257], ["Si", 0.6198, 0.87, 0.3241], ["Si", 0.8705, 0.613, 0.324], ["Si", 0.0025, 0.2508, 0.2889], ["Si", 0.2532, 0.0034, 0.2865], ["Si", 0.9919, 0.7446, 0.2862], ["Si", 0.2466, 0.4985, 0.2842], ["Si", 0.4975, 0.247, 0.2841], ["Si", 0.7513, 0.9971, 0.2879], ["Si", 0.4956, 0.7527, 0.2859], ["Si", 0.7526, 0.499, 0.2846], ["Si", 0.125, 0.125, 0.2496], ["Si", 0.375, 0.375, 0.2496], ["Si", 0.125, 0.625, 0.2496], ["Si", 0.375, 0.875, 0.2496], ["Si", 0.625, 0.125, 0.2496], ["Si", 0.875, 0.375, 0.2496], ["Si", 0.625, 0.625, 0.2496], ["Si", 0.875, 0.875, 0.2496], ["Si", 0.0, 0.0, 0.214], ["Si", 0.25, 0.25, 0.214], ["Si", 0.0, 0.5, 0.214], ["Si", 0.25, 0.75, 0.214], ["Si", 0.5, 0.0, 0.214], ["Si", 0.75, 0.25, 0.214], ["Si", 0.5, 0.5, 0.214], ["Si", 0.75, 0.75, 0.214], ["Si", 0.125, 0.375, 0.1783], ["Si", 0.375, 0.125, 0.1783], ["Si", 0.125, 0.875, 0.1783], ["Si", 0.375, 0.625, 0.1783], ["Si", 0.625, 0.375, 0.1783], ["Si", 0.875, 0.125, 0.1783], ["Si", 0.625, 0.875, 0.1783], ["Si", 0.875, 0.625, 0.1783], ["Si", 0.0, 0.25, 0.1427], ["Si", 0.25, 0.0, 0.1427], ["Si", 0.0, 0.75, 0.1427], ["Si", 0.25, 0.5, 0.1427], ["Si", 0.5, 0.25, 0.1427], ["Si", 0.75, 0.0, 0.1427], ["Si", 0.5, 0.75, 0.1427], ["Si", 0.75, 0.5, 0.1427], ["Si", 0.125, 0.125, 0.107], ["Si", 0.375, 0.375, 0.107], ["Si", 0.125, 0.625, 0.107], ["Si", 0.375, 0.875, 0.107], ["Si", 0.625, 0.125, 0.107], ["Si", 0.875, 0.375, 0.107], ["Si", 0.625, 0.625, 0.107], ["Si", 0.875, 0.875, 0.107], ["Si", 0.9987, 0.9997, 0.0712], ["Si", 0.2507, 0.2524, 0.0714], ["Si", 0.9942, 0.5018, 0.0705], ["Si", 0.2494, 0.7527, 0.0713], ["Si", 0.493, 0.0002, 0.0709], ["Si", 0.7538, 0.2517, 0.0721], ["Si", 0.4956, 0.5025, 0.0712], ["Si", 0.7488, 0.752, 0.0705], ["Si", 0.1233, 0.3756, 0.0364], ["Si", 0.3698, 0.1266, 0.0346], ["Si", 0.1195, 0.8703, 0.0371], ["Si", 0.3673, 0.6261, 0.035], ["Si", 0.6315, 0.3813, 0.0381], ["Si", 0.874, 0.1255, 0.0357], ["Si", 0.6147, 0.8734, 0.0358], ["Si", 0.8736, 0.6302, 0.033], ["Si", 0.0291, 0.2214, 0.0025], ["Si", 0.2609, 0.0761, 0.9821], ["Si", 0.0208, 0.7383, 0.9979], ["Si", 0.2189, 0.5239, 0.0003], ["Si", 0.5291, 0.2321, 0.0067], ["Si", 0.7223, 0.0205, 0.0038], ["Si", 0.5059, 0.7333, 0.999], ["Si", 0.7195, 0.526, 0.9993], ["Nb", 0.2174, 0.3845, 0.8266], ["O", 0.3174, 0.4942, 0.8522], ["O", 0.0149, 0.3275, 0.5557], ["Nb", 0.2779, 0.0861, 0.8094], ["O", 0.24, 0.0475, 0.7623], ["O", 0.9104, 0.7467, 0.8955], ["O", 0.7365, 0.919, 0.7463], ["O", 0.7455, 0.748, 0.3971], ["O", 0.5985, 0.3332, 0.7059], ["O", 0.3607, 0.9919, 0.584], ["O", 0.2836, 0.174, 0.9499], ["O", 0.9249, 0.1315, 0.5096], ["O", 0.8455, 0.9959, 0.9008], ["Nb", 0.9227, 0.3268, 0.5988], ["O", 0.212, 0.2101, 0.8457], ["Nb", 0.5752, 0.983, 0.7595], ["O", 0.5025, 0.9414, 0.9008], ["O", 0.9421, 0.7505, 0.4501], ["O", 0.2762, 0.2351, 0.6057], ["Nb", 0.8851, 0.4171, 0.8062], ["Nb", 0.0352, 0.0976, 0.661], ["O", 0.4077, 0.2493, 0.898], ["O", 0.1619, 0.9581, 0.8217], ["O", 0.1378, 0.0157, 0.6296], ["O", 0.4568, 0.0407, 0.798], ["O", 0.3739, 0.063, 0.8551], ["O", 0.4061, 0.4022, 0.3693], ["O", 0.2984, 0.9397, 0.9699], ["O", 0.2225, 0.4799, 0.7862], ["O", 0.7453, 0.4872, 0.9587], ["O", 0.2736, 0.4588, 0.9657], ["O", 0.3459, 0.2525, 0.7076], ["O", 0.9169, 0.9913, 0.6822], ["Nb", 0.4129, 0.6558, 0.8522], ["O", 0.9625, 0.433, 0.6395], ["O", 0.1004, 0.6426, 0.3743], ["O", 0.0086, 0.489, 0.9041], ["O", 0.4767, 0.2989, 0.972], ["O", 0.8429, 0.5541, 0.8306], ["Nb", 0.9168, 0.7299, 0.4067], ["O", 0.9103, 0.5462, 0.3989], ["O", 0.4597, 0.9827, 0.3946], ["O", 0.7705, 0.3453, 0.5906], ["O", 0.9991, 0.2926, 0.9651], ["O", 0.0881, 0.5367, 0.7002], ["O", 0.4785, 0.5991, 0.804], ["O", 0.2676, 0.2542, 0.787], ["Nb", 0.9358, 0.6002, 0.8738], ["O", 0.2718, 0.7895, 0.3923], ["O", 0.7002, 0.7495, 0.9293], ["Nb", 0.8359, 0.8596, 0.9311], ["O", 0.9442, 0.175, 0.6232], ["Nb", 0.9011, 0.3596, 0.4212], ["O", 0.1162, 0.1011, 0.9935], ["O", 0.7604, 0.3114, 0.3931], ["O", 0.1411, 0.238, 0.4732], ["O", 0.6664, 0.1363, 0.7437], ["O", 0.9695, 0.1969, 0.4261], ["Nb", 0.4629, 0.6537, 0.7589], ["O", 0.318, 0.6094, 0.7379], ["O", 0.35, 0.4428, 0.6508], ["O", 0.9365, 0.8291, 0.799], ["O", 0.0762, 0.1552, 0.901], ["Nb", 0.2149, 0.1979, 0.7346], ["O", 0.3332, 0.7388, 0.893], ["O", 0.1143, 0.719, 0.7646], ["Nb", 0.3113, 0.292, 0.6527], ["O", 0.5923, 0.5964, 0.3681], ["O", 0.2511, 0.9815, 0.9059], ["Nb", 0.338, 0.9087, 0.4236], ["O", 0.685, 0.0903, 0.6787], ["Nb", 0.38, 0.3606, 0.9357], ["Nb", 0.0544, 0.2129, 0.5173], ["O", 0.2818, 0.7351, 0.818], ["O", 0.9601, 0.8825, 0.3841], ["O", 0.4091, 0.837, 0.4575], ["O", 0.7712, 0.9572, 0.9681], ["O", 0.4635, 0.1912, 0.653], ["O", 0.6676, 0.9651, 0.8082], ["O", 0.1191, 0.6294, 0.9877], ["Nb", 0.6505, 0.5805, 0.9223], ["O", 0.1268, 0.2783, 0.6636], ["O", 0.9067, 0.2261, 0.6969], ["O", 0.4952, 0.8222, 0.8409], ["O", 0.4989, 0.4799, 0.9271], ["O", 0.0506, 0.4078, 0.8337], ["O", 0.6094, 0.6266, 0.9896], ["Nb", 0.0034, 0.3951, 0.686], ["O", 0.0574, 0.3903, 0.3941], ["O", 0.8836, 0.3999, 0.4645], ["O", 0.6003, 0.5859, 0.7336], ["O", 0.2204, 0.0231, 0.4427], ["Nb", 0.2572, 0.1508, 0.8954], ["O", 0.155, 0.1014, 0.544], ["Nb", 0.6993, 0.4456, 0.7273], ["O", 0.2038, 0.3404, 0.9079], ["Nb", 0.5287, 0.9836, 0.8478], ["O", 0.0621, 0.6783, 0.8451], ["O", 0.1033, 0.3281, 0.7323], ["O", 0.5474, 0.6219, 0.8782], ["Nb", 0.8425, 0.9605, 0.7905], ["O", 0.9873, 0.4973, 0.7698], ["O", 0.9617, 0.8009, 0.9627], ["Nb", 0.3734, 0.8681, 0.9242], ["Nb", 0.1418, 0.1679, 0.4258], ["O", 0.9161, 0.0694, 0.7574], ["O", 0.4597, 0.7703, 0.9597], ["O", 0.6535, 0.1071, 0.8652], ["Nb", 0.8194, 0.1378, 0.8682], ["O", 0.4955, 0.8217, 0.7575], ["O", 0.8356, 0.2803, 0.8316], ["O", 0.6258, 0.1283, 0.9925], ["O", 0.7536, 0.3957, 0.771], ["Nb", 0.1248, 0.7877, 0.8116], ["Nb", 0.5442, 0.1651, 0.6949], ["Nb", 0.2319, 0.0779, 0.5884], ["O", 0.7702, 0.5382, 0.8926], ["Nb", 0.1345, 0.5575, 0.7492], ["O", 0.1366, 0.0913, 0.7027], ["Nb", 0.8204, 0.0895, 0.7145], ["Nb", 0.0274, 0.3129, 0.9172], ["O", 0.8674, 0.2655, 0.8999], ["O", 0.8933, 0.0482, 0.8314], ["O", 0.8418, 0.4643, 0.7021], ["O", 0.6262, 0.1278, 0.3689], ["O", 0.1087, 0.0762, 0.3814], ["O", 0.4711, 0.0348, 0.7212], ["O", 0.266, 0.2513, 0.4007]]}, "structure_after_r2scan": {"lattice_angstrom": [[10.88, 0.0, 0.0], [0.0, 10.88, 0.0], [0.0, 0.0, 38.134]], "sites_fractional": [["Si", 0.0147, 0.9907, 0.3576], ["Si", 0.3003, 0.2989, 0.3597], ["Si", 0.017, 0.5081, 0.3654], ["Si", 0.2133, 0.7268, 0.3565], ["Si", 0.5255, 0.0269, 0.3576], ["Si", 0.727, 0.2357, 0.3576], ["Si", 0.4986, 0.4999, 0.3475], ["Si", 0.7001, 0.7012, 0.3584], ["Si", 0.1357, 0.3847, 0.3241], ["Si", 0.378, 0.1326, 0.3237], ["Si", 0.1245, 0.8718, 0.3183], ["Si", 0.3619, 0.6282, 0.3195], ["Si", 0.6284, 0.3691, 0.3175], ["Si", 0.8782, 0.1226, 0.3256], ["Si", 0.6224, 0.87, 0.324], ["Si", 0.8693, 0.6117, 0.3241], ["Si", 0.0042, 0.2517, 0.2887], ["Si", 0.254, 0.003, 0.2862], ["Si", 0.9922, 0.7435, 0.2861], ["Si", 0.2477, 0.499, 0.2838], ["Si", 0.4981, 0.2471, 0.2842], ["Si", 0.7522, 0.998, 0.2876], ["Si", 0.496, 0.7533, 0.286], ["Si", 0.7521, 0.4984, 0.2844], ["Si", 0.125, 0.125, 0.2496], ["Si", 0.375, 0.375, 0.2496], ["Si", 0.125, 0.625, 0.2496], ["Si", 0.375, 0.875, 0.2496], ["Si", 0.625, 0.125, 0.2496], ["Si", 0.875, 0.375, 0.2496], ["Si", 0.625, 0.625, 0.2496], ["Si", 0.875, 0.875, 0.2496], ["Si", 0.0, 0.0, 0.214], ["Si", 0.25, 0.25, 0.214], ["Si", 0.0, 0.5, 0.214], ["Si", 0.25, 0.75, 0.214], ["Si", 0.5, 0.0, 0.214], ["Si", 0.75, 0.25, 0.214], ["Si", 0.5, 0.5, 0.214], ["Si", 0.75, 0.75, 0.214], ["Si", 0.125, 0.375, 0.1783], ["Si", 0.375, 0.125, 0.1783], ["Si", 0.125, 0.875, 0.1783], ["Si", 0.375, 0.625, 0.1783], ["Si", 0.625, 0.375, 0.1783], ["Si", 0.875, 0.125, 0.1783], ["Si", 0.625, 0.875, 0.1783], ["Si", 0.875, 0.625, 0.1783], ["Si", 0.0, 0.25, 0.1427], ["Si", 0.25, 0.0, 0.1427], ["Si", 0.0, 0.75, 0.1427], ["Si", 0.25, 0.5, 0.1427], ["Si", 0.5, 0.25, 0.1427], ["Si", 0.75, 0.0, 0.1427], ["Si", 0.5, 0.75, 0.1427], ["Si", 0.75, 0.5, 0.1427], ["Si", 0.125, 0.125, 0.107], ["Si", 0.375, 0.375, 0.107], ["Si", 0.125, 0.625, 0.107], ["Si", 0.375, 0.875, 0.107], ["Si", 0.625, 0.125, 0.107], ["Si", 0.875, 0.375, 0.107], ["Si", 0.625, 0.625, 0.107], ["Si", 0.875, 0.875, 0.107], ["Si", 0.0033, 0.9965, 0.0704], ["Si", 0.2515, 0.2513, 0.0711], ["Si", 0.9957, 0.5009, 0.0704], ["Si", 0.2482, 0.7531, 0.0715], ["Si", 0.4931, 0.9996, 0.0702], ["Si", 0.7553, 0.2515, 0.0717], ["Si", 0.4975, 0.5026, 0.071], ["Si", 0.7498, 0.7512, 0.0706], ["Si", 0.1272, 0.377, 0.0358], ["Si", 0.3702, 0.1274, 0.0332], ["Si", 0.1397, 0.8849, 0.0347], ["Si", 0.3728, 0.6307, 0.0349], ["Si", 0.6333, 0.3821, 0.0374], ["Si", 0.8805, 0.1284, 0.0351], ["Si", 0.6191, 0.874, 0.0352], ["Si", 0.877, 0.6321, 0.033], ["Si", 0.033, 0.2276, 0.0001], ["Si", 0.2643, 0.0823, 0.9797], ["Si", 0.0325, 0.7401, 0.0012], ["Si", 0.2268, 0.5262, 0.0009], ["Si", 0.5317, 0.2325, 0.0062], ["Si", 0.7269, 0.0241, 0.0044], ["Si", 0.5123, 0.7353, 0.9976], ["Si", 0.7246, 0.5276, 0.9999], ["Nb", 0.2519, 0.3949, 0.8216], ["O", 0.3477, 0.5078, 0.8479], ["O", 0.9586, 0.3578, 0.5503], ["Nb", 0.3058, 0.0989, 0.8059], ["O", 0.2715, 0.0562, 0.7586], ["O", 0.9144, 0.7635, 0.8928], ["O", 0.769, 0.9498, 0.7411], ["O", 0.7504, 0.7438, 0.3971], ["O", 0.6242, 0.3547, 0.7011], ["O", 0.3253, 0.0141, 0.5591], ["O", 0.2868, 0.1815, 0.9469], ["O", 0.9004, 0.145, 0.5043], ["O", 0.8802, 0.0072, 0.9047], ["Nb", 0.9125, 0.3457, 0.5979], ["O", 0.2406, 0.2238, 0.8421], ["Nb", 0.6028, 0.0102, 0.7559], ["O", 0.5206, 0.9579, 0.8998], ["O", 0.9522, 0.7511, 0.4488], ["O", 0.2994, 0.2462, 0.5986], ["Nb", 0.917, 0.4225, 0.8036], ["Nb", 0.0565, 0.1123, 0.6551], ["O", 0.4185, 0.2582, 0.8963], ["O", 0.1836, 0.9772, 0.8182], ["O", 0.1463, 0.0361, 0.6204], ["O", 0.4869, 0.0579, 0.7952], ["O", 0.4003, 0.075, 0.8517], ["O", 0.4075, 0.4029, 0.3687], ["O", 0.3083, 0.9507, 0.9644], ["O", 0.2611, 0.4869, 0.7799], ["O", 0.7579, 0.4893, 0.959], ["O", 0.2852, 0.4639, 0.9657], ["O", 0.3698, 0.2665, 0.7013], ["O", 0.9402, 0.0083, 0.6787], ["Nb", 0.4378, 0.6687, 0.8502], ["O", 0.9821, 0.4449, 0.6372], ["O", 0.0964, 0.6422, 0.3739], ["O", 0.0249, 0.5052, 0.9004], ["O", 0.4852, 0.2983, 0.9701], ["O", 0.8671, 0.5582, 0.8288], ["Nb", 0.9235, 0.7279, 0.4057], ["O", 0.9132, 0.5408, 0.4006], ["O", 0.4675, 0.976, 0.3943], ["O", 0.7572, 0.3597, 0.6008], ["O", 0.0091, 0.3048, 0.9626], ["O", 0.124, 0.5379, 0.6988], ["O", 0.5048, 0.6293, 0.8014], ["O", 0.2975, 0.2623, 0.7829], ["Nb", 0.9463, 0.6176, 0.8717], ["O", 0.2722, 0.7844, 0.3921], ["O", 0.719, 0.7518, 0.9317], ["Nb", 0.8535, 0.8631, 0.9341], ["O", 0.9576, 0.1931, 0.6198], ["Nb", 0.9086, 0.3538, 0.421], ["O", 0.1172, 0.109, 0.9881], ["O", 0.7666, 0.3127, 0.3931], ["O", 0.1296, 0.2359, 0.4687], ["O", 0.6872, 0.1621, 0.7403], ["O", 0.9673, 0.1933, 0.4213], ["Nb", 0.4959, 0.6781, 0.7554], ["O", 0.3506, 0.638, 0.7352], ["O", 0.363, 0.4535, 0.6427], ["O", 0.963, 0.8525, 0.792], ["O", 0.0822, 0.176, 0.8935], ["Nb", 0.2431, 0.1994, 0.7285], ["O", 0.3547, 0.755, 0.8894], ["O", 0.1432, 0.7351, 0.7631], ["Nb", 0.3324, 0.3013, 0.6452], ["O", 0.5931, 0.5975, 0.3674], ["O", 0.2672, 0.9942, 0.9006], ["Nb", 0.3443, 0.9023, 0.423], ["O", 0.7106, 0.1125, 0.6756], ["Nb", 0.3903, 0.3683, 0.9354], ["Nb", 0.0042, 0.2598, 0.507], ["O", 0.3013, 0.7545, 0.8185], ["O", 0.9599, 0.8822, 0.3829], ["O", 0.411, 0.8277, 0.4571], ["O", 0.7801, 0.9626, 0.9682], ["O", 0.4912, 0.2091, 0.6475], ["O", 0.6972, 0.9888, 0.8038], ["O", 0.1255, 0.6295, 0.9878], ["Nb", 0.666, 0.5843, 0.9242], ["O", 0.1496, 0.2867, 0.6577], ["O", 0.932, 0.2417, 0.693], ["O", 0.5305, 0.8393, 0.8396], ["O", 0.512, 0.4855, 0.926], ["O", 0.0886, 0.4226, 0.828], ["O", 0.6133, 0.6255, 0.9872], ["Nb", 0.0272, 0.4029, 0.6828], ["O", 0.0505, 0.3817, 0.3903], ["O", 0.9217, 0.3741, 0.469], ["O", 0.6315, 0.6001, 0.7322], ["O", 0.229, 0.0205, 0.4409], ["Nb", 0.2696, 0.1617, 0.8928], ["O", 0.1227, 0.1725, 0.5399], ["Nb", 0.729, 0.4596, 0.725], ["O", 0.216, 0.3538, 0.9068], ["Nb", 0.5572, 0.0002, 0.8458], ["O", 0.0719, 0.7008, 0.8427], ["O", 0.1252, 0.3194, 0.7283], ["O", 0.5647, 0.6315, 0.878], ["Nb", 0.872, 0.9883, 0.7882], ["O", 0.0232, 0.5075, 0.7666], ["O", 0.9739, 0.7991, 0.9639], ["Nb", 0.3924, 0.881, 0.922], ["Nb", 0.1471, 0.1623, 0.424], ["O", 0.9385, 0.1046, 0.7558], ["O", 0.4717, 0.7784, 0.9579], ["O", 0.6947, 0.1064, 0.8644], ["Nb", 0.8603, 0.1373, 0.872], ["O", 0.5334, 0.8449, 0.7524], ["O", 0.8802, 0.2883, 0.8288], ["O", 0.6276, 0.1277, 0.9918], ["O", 0.7837, 0.4087, 0.7686], ["Nb", 0.146, 0.8052, 0.8097], ["Nb", 0.5674, 0.1883, 0.6902], ["Nb", 0.2186, 0.1113, 0.5761], ["O", 0.7849, 0.5534, 0.8926], ["Nb", 0.1655, 0.5746, 0.7467], ["O", 0.1697, 0.0953, 0.6949], ["Nb", 0.8442, 0.1015, 0.7116], ["Nb", 0.0418, 0.3318, 0.9152], ["O", 0.8801, 0.2861, 0.8976], ["O", 0.9231, 0.0556, 0.8317], ["O", 0.8714, 0.4823, 0.7007], ["O", 0.6273, 0.1303, 0.3691], ["O", 0.1122, 0.0727, 0.3797], ["O", 0.4968, 0.0575, 0.7171], ["O", 0.2687, 0.2512, 0.3998]]}, "definitions": "The barrier for holes is the channel's valence edge less the insulator's, and that for electrons is the insulator's conduction edge less the channel's. By our own rule, the glass's valence edge passes over one filled level for every 20 anions, which in oxides usually puts it 0.2 to 0.7 eV under the highest, and with nitrogen can put it further. Its conduction edge passes over up to as many empty levels that are spread over fewer than ten atoms.", "notes_on_the_results": {"why_null": "Most of this design's stacks have no gap, so charge can cross their interfaces and pin the line-up. The mean barriers are left null, as are those of each stack with no gap."}, "run_times": ["r²SCAN and HSE06 on the channel's crystal in our DFT code (8 atoms): 26 s on 16 vCPUs (Intel Xeon).", "melt, quench and vibrations of the glass with PET-MAD, 6 runs (98 atoms): 1,696 to 1,790 s each on 4 vCPUs (Intel Xeon).", "r²SCAN relaxation of the glass in our DFT code, 6 runs (98 atoms): 217 to 749 s each on 16 vCPUs (AMD EPYC, Intel Xeon).", "levels of the glass in our DFT code, once with HSE06 and twice with dielectric-dependent PBE0, 6 runs (98 atoms): 242 to 459 s each on 16 vCPUs (AMD EPYC).", "melt and quench of the insulator on the channel with PET-MAD, 10 runs (216 atoms): 587 to 1,181 s each on 16 vCPUs (AMD EPYC, Intel Xeon).", "r²SCAN relaxation of the stack in our DFT code, 10 runs (216 atoms): 174 to 783 s each on 16 vCPUs (AMD EPYC, Intel Xeon)."]}